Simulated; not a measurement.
{"formula": "MgInGaF6", "space_group": "P312", "property": "relaxed structure and formation energy", "method": {"name": "r²SCAN", "program": "dft", "known_error": "On oxides and halides in our tests, it missed measured formation enthalpies by 0.07 eV per atom and volumes by 1% on average. Its competing phases and elements may have used one too. Put on one zero, their energies agreed within 0.13 meV per atom in nine of ten, but about one magnetic run in fifty ended in another state."}, "notes": ["A learned potential took the relaxation's first steps, and DFT finished it. No distortion of lower symmetry was looked for, except any that an order of spins or orbitals brings, so the crystal may be unstable against one.", "The hull is built from a list of measured and predicted phases of these elements, in the same method. Most of those were relaxed by a learned potential and then loosely by DFT, which in a few left the potential's cell as it was.", "The formation energy is relative to hcp Mg, tetragonal In, α-Ga and F₂ molecules.", "Our list of phases has no other structure of this formula, so none was compared.", "The gap of a halide in r²SCAN is typically 25 to 35% too narrow, by our tests."], "structure": {"cell": {"a": 5.213, "c": 5.99}, "sites": [["Mg", "1a", 0, 0, 0], ["In", "1d", "1/3", "2/3", 0.5], ["Ga", "1e", "2/3", "1/3", 0], ["F", "6l", 0.3464, 0.0515, 0.823]], "relaxed_in": "r²SCAN", "before_relaxation": {"source": "a calculated one from the Alexandria database", "space_group": "P312", "cell": {"a": 5.322, "c": 5.987}, "sites": [["Mg", "1a", 0, 0, 0], ["In", "1d", "1/3", "2/3", 0.5], ["Ga", "1e", "2/3", "1/3", 0], ["F", "6l", 0.3459, 0.0545, 0.8199]]}}, "values": {"formation_energy_eV_per_atom": -2.952, "energy_above_hull_meV_per_atom": 34, "cohesive_energy_eV_per_atom": 4.31, "band_gap_eV": 4.14, "gap_is_direct": false, "least_direct_gap_eV": 4.34, "density_g_per_cm3": 3.8, "volume_Å3_per_atom": 15.66, "magnetic_order": "none", "dimensions_of_bonding": 3, "is_polar": false, "nearest_neighbours_Å": {"Ga–F": 1.9, "Mg–F": 1.99, "In–F": 2.76}, "neighbours": {"Mg": "6 F at 1.99 Å [MgF₆ octahedron, angles 77 to 96°]", "In": "6 F at 2.76 Å [InF₆ octahedron, angles 76 to 105°]", "Ga": "6 F at 1.90 Å [GaF₆ octahedron, angles 81 to 96°]", "F": "1 Ga at 1.90 Å, 1 Mg at 1.99 Å and 1 In at 2.76 Å"}, "shortest_distances_of_other_pairs_Å": {"Mg–Ga": 3.01}, "lowest_mixture_of_other_formulas": [{"formula": "InGaF4", "space_group": "C2/c", "share_of_atoms": 0.667, "formation_energy_eV_per_atom": -2.561, "structure_is_from": "OQMD"}, {"formula": "MgF2", "space_group": "P4_2/mnm", "share_of_atoms": 0.333, "formation_energy_eV_per_atom": -3.835, "structure_is_from": "the Materials Project"}], "energy_above_that_mixture_meV_per_atom": 34}, "notes_on_the_results": {"notes": ["Through its 6 F, Mg shares edges with 3 Ga, and corners with 6 In. Through its 6 F, In shares corners with 6 Mg and 6 Ga. Through its 6 F, Ga shares edges with 3 Mg, and corners with 6 In.", "No moments survive from a start with parallel spins.", "The band gap is indirect, from a point near k = (0.33, 0.33, 0.21) to A. The least direct gap lies at M. Here k is in the reciprocal axes of the conventional cell."]}, "run_times": {"relaxation_and_ground_state": ["The learned potential PET-MAD, first guess at the structure, which DFT may not use (9 atoms): 18 s on 4 vCPUs (AMD EPYC).", "r²SCAN single point (9 atoms, 81 k-points, spin-polarised): 9 s on 4 vCPUs (AMD EPYC).", "r²SCAN relaxation (9 atoms, 81 k-points, 6 steps): 13 s on 4 vCPUs (AMD EPYC).", "r²SCAN relaxation (9 atoms, 7×7×7 k-mesh, 2 steps): 6 s on 16 vCPUs (AMD EPYC).", "r²SCAN single point with band energies, 3 runs (9 atoms, 81 k-points): from 7 s (bands at 27 k-points) to 10 s (bands at 68 k-points) on 4 vCPUs (AMD EPYC), summing to 26 s.", "Together these used 6.0 vCPU-minutes."]}}